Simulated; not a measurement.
{"formula": "La6IrGa2", "space_group": "Amm2", "property": "Bader charges", "method": {"name": "r²SCAN, with Bader's analysis of the density", "program": "our DFT code", "known_error": "In our tests on over 100 crystals, our DFT code's and VASP's mean charges of an element differed by 0.01 e in the median, and by about 0.3 e at most, in perchlorates, where our DFT code's match a calculation with all the electrons."}, "notes": ["Sites are numbered by element in the order of the structure's list, and are given only where an element's atoms differ by 0.05 e or more.", "A Bader charge is not an oxidation state: in a salt it's usually smaller, and in an alloy it also counts how the atoms share the space.", "Our own script averages the atoms' charges, and gives any maximum of the density on a bond between two like atoms of a non-metal or metalloid to those atoms.", "Electrons between the atoms, as in an electride, count as an atom's unless the density has a maximum there.", "The values leave out spin–orbit coupling."], "structure": {"cell": {"a": 4.568, "b": 14.514, "c": 7.963}, "sites": [["La", "2a", 0, 0, 0], ["La", "2b", 0.5, 0, 0.3632], ["La", "4d", 0, 0.2103, 0.3857], ["La", "4e", 0.5, 0.1281, 0.7171], ["Ir", "2a", 0, 0, 0.6214], ["Ga", "4e", 0.5, 0.164, 0.0985]], "relaxed_in": "r²SCAN", "starting_structure": "a calculated one from the Alexandria database"}, "values": {"mean_charges_e": {"La": 0.98, "Ir": -2.35, "Ga": -1.77}, "charges_of_unlike_sites_e": {"La1": 1.12, "La2": 0.89, "La3": 1.04, "La4": 0.9}, "mean_basin_volumes_Å3": {"La": 27.0, "Ir": 34.5, "Ga": 33.8}}, "ground_state": {"method": "r²SCAN", "program": "our DFT code", "energy_above_hull_meV_per_atom": 29, "magnetic_order": "none"}, "run_times": {"this_property": ["Our DFT code, r²SCAN single point with Bader charges (9 atoms, 360 k-points): 53 s on 4 vCPUs (AMD EPYC)."]}}